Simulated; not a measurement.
{"formula": "CsRbAgBi", "space_group": "P2_1/m", "property": "band gap", "method": {"name": "HSE06, without phonons or spin–orbit coupling, but for the values that name the coupling", "program": "dft", "known_error": "In our tests on 56 compounds of Tl, Pb or Bi, HSE06 without spin–orbit coupling missed the measured gap by 0.5 eV on average, and was usually too wide."}, "notes": ["The change that spin–orbit coupling makes to the gap is from HSE06 made self-consistent with it.", "In our tests on 16 gaps under 4 eV, HSE06 with the coupling was 0.2 eV narrower than measured on average, and it can be 1 eV narrower in an ionic crystal."], "values": {"band_gap_eV": 1.44, "gap_type": "direct", "valence_top_at": "Γ", "conduction_bottom_at": "Γ", "least_direct_gap_eV": 1.44, "band_gap_with_spin_orbit_eV": 1.12, "gap_type_with_spin_orbit": "indirect", "least_direct_gap_with_spin_orbit_eV": 1.33}, "structure": {"cell": {"a": 6.688, "b": 6.657, "c": 7.573, "beta": 106.71}, "sites": [["Cs", "2e", 0.4543, 0.25, 0.8337], ["Rb", "2e", 0.8114, 0.25, 0.5118], ["Ag", "2a", 0, 0, 0], ["Bi", "2e", 0.2353, 0.25, 0.2729]], "relaxed_in": "r²SCAN+rVV10", "starting_structure": "a calculated one from the Open Quantum Materials Database"}, "ground_state": {"method": "r²SCAN+rVV10", "program": "dft", "energy_above_hull_meV_per_atom": 0, "band_gap_eV": 1.24, "band_gap_with_spin_orbit_eV": 1.01, "magnetic_order": "none"}, "run_times": {"this_property": ["HSE06 single point with band energies, 2 runs (8 atoms): 13 s (18 k-points, bands at 1 k-point) and 24 s (48 k-points, bands at 6 k-points) on 16 vCPUs (Intel Xeon).", "HSE06+SOC single point with band energies (8 atoms, 18 k-points, bands at 1 k-point): 43 s on 16 vCPUs (AMD EPYC).", "Together these used 21 vCPU-minutes."]}}